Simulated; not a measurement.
{"formula": "Sr4Ta2O9", "space_group": "P6_3/m", "property": "electronic permittivity and Born charges", "method": {"name": "HSE06 perturbation theory, with the ions held, on the structure from r²SCAN", "program": "dft", "known_error": "In our tests of HSE06 on 19 crystals without moments, the electronic permittivity was typically 2% from the measured one, and at worst 35% too low."}, "notes": ["The indices and the reflectance, at normal incidence, hold well below the gap and above the vibrations, and the polarisability is by Clausius and Mossotti's relation. A single permittivity is a mean over directions, and the single index and the reflectance follow from the mean electronic permittivity. The principal indices are listed lowest first, and the birefringence is their spread.", "Tensors have x along a and y in the plane of a and b, and a Born tensor is that of the atom at its site's listed position, with a row for each direction of the field. An element's sites are numbered in the structure's order.", "The structure's stability wasn't tested in HSE06.", "The values leave out spin–orbit coupling.", "The remaining notes are on the crystal's structure and ground state.", "In a wide-gap oxide of Ti, V, Nb, Ta, Mo or W, the gap in r²SCAN is typically 0 to 15% below the measured edge of absorption, by our tests."], "values": {"electronic_permittivity": 3.29, "refractive_index": 1.81, "principal_refractive_indices": [1.749, 1.845, 1.845], "birefringence": 0.096, "reflectance_below_the_gap": 0.084, "electronic_polarisability_Å3_per_formula_unit": 24.3, "electronic_permittivity_tensor": [[3.4, 0, 0], [0, 3.4, 0], [0, 0, 3.06]], "born_charges_e": [{"site": "Sr1", "mean": 2.44, "tensor": [[2.79, 0.01, 0], [-0.01, 2.79, 0], [0, 0, 1.74]]}, {"site": "Sr2", "mean": 2.91, "tensor": [[2.6, 0.25, 0], [-0.25, 2.6, 0], [0, 0, 3.52]]}, {"site": "Sr3", "mean": 2.5, "tensor": [[2.79, -0.11, 0], [0.11, 2.79, 0], [0, 0, 1.93]]}, {"site": "Ta", "mean": 4.87, "tensor": [[5.15, 0, 0], [0, 5.15, 0], [0, 0, 4.31]]}, {"site": "O1", "mean": -2.27, "tensor": [[-1.72, -0.32, 0], [-0.33, -2.85, 0], [0, 0, -2.23]]}, {"site": "O2", "mean": -2.21, "tensor": [[-1.77, -0.55, -0.14], [-0.54, -3.03, -0.84], [-0.15, -0.92, -1.84]]}]}, "structure": {"cell": {"a": 5.886, "c": 15.69}, "sites": [["Sr", "2a", 0, 0, 0.25], ["Sr", "2b", 0, 0, 0], ["Sr", "4f", "1/3", "2/3", 0.1374], ["Ta", "4f", "1/3", "2/3", 0.6548], ["O", "6h", 0.4496, 0.04, 0.25], ["O", "12i", 0.0823, 0.3505, 0.6029]], "relaxed_in": "r²SCAN", "starting_structure": "a calculated one from the Materials Project"}, "ground_state": {"method": "r²SCAN", "program": "dft", "energy_above_hull_meV_per_atom": 7, "magnetic_order": "none"}, "notes_on_the_results": {"notes": ["The remaining notes are on the crystal's structure and ground state.", "The crystal's relaxation began in space group P-1 with 30 atoms in the primitive cell, and ended within 0.03 Å of the higher symmetry of space group P6_3/m.", "The crystal lies 7 meV per atom above another structure of this formula, one from Alexandria in space group P2_1/c."]}, "run_times": {"this_property": ["HSE06 single point (30 atoms, 9 k-points): 22 s on 16 vCPUs (AMD EPYC).", "HSE06 DFPT permittivity and Born charges with their ground state (30 atoms, 9 k-points): 11 min on 16 vCPUs (AMD EPYC).", "Together these used 2.9 vCPU-hours."]}}